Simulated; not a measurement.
{"formula": "Ta2Co3Ru", "space_group": "P6_3/mmc", "property": "electric field gradients and quadrupole couplings", "method": {"name": "r²SCAN", "program": "dft", "known_error": "In our tests on 74 crystals, none a known magnet or with a U, 83 quadrupole couplings lay typically 10% from the measured ones, but small ones can be far off, and in four salts with nearly degenerate d orbitals Fe's Mössbauer splittings were mostly 1.6 to 3 times too large."}, "notes": ["The gradients are for atoms at rest. Vzz is the tensor's principal value of largest size. A coupling is the size of eQVzz/h, for the isotope's tabulated quadrupole moment Q (Stone, IAEA, INDC(NDS)-0833, 2021).", "Spin–orbit coupling is left out, which can move the gradients at and beside Ta. In our tests it moved some heavy elements' by next to nothing, and Bi's in Bi₂Se₃ by over half.", "The remaining notes are on the crystal's structure and ground state.", "r²SCAN puts the magnetic metals Cr, Fe and Co too low in energy beside many of their compounds, so one that has been made can seem unstable, most of all where that element is among its competing phases.", "r²SCAN can give a metal moments that are too large, or that the real one lacks, and can choose the wrong order."], "caution": "Some of these results are doubtful; see the notes after them.", "structure": {"cell": {"a": 4.776, "c": 8.097}, "sites": [["Ta", "4f", "1/3", "2/3", 0.0729], ["Co", "6h", 0.8283, 0.6566, 0.25], ["Ru", "2a", 0, 0, 0]], "relaxed_in": "r²SCAN", "starting_structure": "a calculated one, made by putting other elements into a structure from the Materials Project or the Crystallography Open Database and relaxing it with the learned potential PET-OMat"}, "values": {"sites": {"Ta": {"Vzz_1e21_V_per_m2": -1.06, "asymmetry": 0.27, "isotope": "181Ta", "quadrupole_coupling_size_MHz": 80.9, "highest_NQR_line_MHz": 17.2}, "Co": {"Vzz_1e21_V_per_m2": 2.25, "asymmetry": 0.14, "Vzz_axis": "along c", "isotope": "59Co", "quadrupole_coupling_size_MHz": 22.8, "highest_NQR_line_MHz": 4.89}, "Ru": {"Vzz_1e21_V_per_m2": -0.89, "asymmetry": 0.75, "isotope": "101Ru", "quadrupole_coupling_size_MHz": 9.94, "highest_NQR_line_MHz": 2.74}}}, "ground_state": {"method": "r²SCAN", "program": "dft", "energy_above_hull_meV_per_atom": 74, "magnetic_order": "antiferromagnetic"}, "notes_on_the_results": {"notes": ["By Löwdin's projections, Co's d orbitals hold 7.75 electrons, and dxy + dx²−y² − (dxz + dyz)/2 − dz² is +0.06, with z along the axis of Vzz. These counts move charge from anions to cations, so they compare only between sites with like neighbours, and to about 0.03 electron. A positive imbalance makes Vzz more positive, but uneven p orbitals, which aren't counted, often outweigh it.", "At Ta and Ru, a coarser mesh of k-points may change the gradient by up to a quarter, or by 0.04 × 10²¹ V/m² where it is small.", "The gradients are those of the magnetic state, whose order, uneven filling of the orbitals or slight distortion can give a site a gradient or an asymmetry that the structure's symmetry forbids. Where it makes a site's atoms differ, the largest is given. Vzz runs from +2.06 to +2.25 at Co. An NQR line leaves out the hyperfine field of that order, which would split it.", "The remaining notes are on the crystal's structure and ground state.", "In its magnetic order, a distortion strains the crystal by up to 0.3%, which is averaged out in the structure that is given."]}, "run_times": {"this_property": ["r²SCAN single point with electric field gradients, 2 runs (24 atoms, spin-polarised): 85 s (270 k-points) and 2.3 min (600 k-points) on 16 vCPUs (AMD EPYC).", "r²SCAN single point (24 atoms, 270 k-points, spin-polarised): 1.8 min on 16 vCPUs (AMD EPYC).", "Together these used 89 vCPU-minutes."]}}